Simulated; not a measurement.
{"formula": "SrBi2Ta2O9", "space_group": "Cmc2_1", "property": "barrier to an ion's migration", "of": {"ion": "Sr", "charge": 2, "mechanism": "interstitial", "path": "the easiest"}, "method": {"name": "a search for hops in the learned potential PET-MAD, which gave no path to be calculated in r²SCAN", "program": "UPET 0.3.1 and ASE 3.30", "known_error": "For insulators' own interstitials we have compared only four barriers with measurements, and plain r²SCAN was 0.2 to 0.4 eV too low for F in three fluorites, and 0.06 for Ag in AgBr."}, "notes": ["Within one search, any second potential only recalculates the energies, with no atom moved, and its figures aren't given here.", "The values leave out spin–orbit coupling."], "values": {"barrier_eV": null}, "structure": {"cell": {"a": 25.135, "b": 5.552, "c": 5.558}, "sites": [["Sr", "4a", 0, 0.2479, 0], ["Bi", "8b", 0.1999, 0.2819, 0.0868], ["Ta", "8b", 0.0833, 0.2521, 0.497], ["O", "4a", 0, 0.2068, 0.4828], ["O", "8b", 0.0675, 0.491, 0.7453], ["O", "8b", 0.0836, 0.0133, 0.2252], ["O", "8b", 0.1567, 0.3169, 0.4772], ["O", "8b", 0.2502, 0.0203, 0.2955]], "relaxed_in": "r²SCAN", "starting_structure": "a measured one from the Crystallography Open Database"}, "ground_state": {"method": "r²SCAN", "program": "dft", "energy_above_hull_meV_per_atom": 0, "magnetic_order": "none"}, "notes_on_the_results": {"notes": ["No barrier is given, since in the learned potential PET-MAD the atoms round the interstitial rearrange too far for it to be followed from site to site. That rests on structures that the potential relaxed and DFT didn't.", "The remaining notes are on the crystal's structure and ground state.", "Without spin–orbit coupling, a wide gap in r²SCAN of an oxide of Bi is typically within about 10% of the measured edge of absorption."]}, "run_times": {"this_property": ["The learned potential PET-MAD, relaxations and nudged elastic bands for an interstitial's hops, unfinished (113 atoms): 6.2 min on 16 vCPUs (AMD EPYC)."]}}